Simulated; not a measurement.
{"formula": "ScPO4", "space_group": "I4_1/amd", "property": "point defect", "of": {"defect": "Sc vacancy"}, "method": {"name": "HSE06 supercell at one k-point, with the atoms held where r²SCAN left them after a search in PBEsol, and corrected for its size", "program": "VASP 6.6.1, with our DFT code for the band gap and the permittivities, and pydefect 0.10.1 for the correction", "known_error": "This sort of defect wasn't checked systematically, but donors' levels deeper than 0.1 eV were 0.3 eV from measured ones on average, and anion vacancies' 0.5 eV; it binds localised holes less deeply than our study in r²SCAN, by up to 2 eV in the widest gaps."}, "notes": ["Charges from +3 to −3 were calculated, in a supercell of 96 atoms whose images lie 11.0 Å apart. There, at one mean-value k-point, away from Γ, VASP relaxed 43 defect structures with PBEsol, and then, with r²SCAN, the best at each charge that the defect held. A relaxation stops, often at its first step in the second functional, once it is predicted to gain under 4 meV more in the first or 8 meV in the second, and that gain is counted. One that runs out of steps may have up to 50 meV left. The size correction (after Kumagai and Oba) uses a static permittivity of 10.2 to 12.7 by axis.", "The remaining notes are on the crystal's structure and ground state.", "The gap in r²SCAN is typically 20 to 30% too narrow, by our tests."], "caution": "Some of these results are doubtful; see the notes after them.", "values": {"stable_charges": null, "transition_levels": null}, "structure": {"origin_choice": 2, "cell": {"a": 6.591, "c": 5.793}, "sites": [["Sc", "4a", 0, 0.75, 0.125], ["P", "4b", 0, 0.25, 0.375], ["O", "16h", 0, 0.0698, 0.2065]], "relaxed_in": "r²SCAN", "starting_structure": "a measured one from the Crystallography Open Database"}, "ground_state": {"method": "r²SCAN", "program": "our DFT code", "energy_above_hull_meV_per_atom": 0, "magnetic_order": "none"}, "notes_on_the_results": {"notes": ["VASP then ran HSE06 on five of the defect's structures and on the perfect cell, with the atoms held. Those are the states that were stable in r²SCAN or might become so, and the hybrid hasn't tested any other charge. The valence-band top is the perfect cell's highest level, moved by r²SCAN's step from its k-point to the true top, and the gap of 6.7 eV is HSE06's by our DFT code.", "Its levels in HSE06 aren't settled, since not every run finished soundly.", "Counting from the valence-band top, the study from r²SCAN's energies, in the same gap, has (+1/−2) unsettled at 0.93 eV; (−2/−3) at 2.12 eV. That study's energy at a charge of −2 isn't plain r²SCAN's, whose self-interaction tends to spread a carrier. The trapped hole's energy is taken from its orbital, as calculated in the same structure without that carrier. Not all of that study's levels are settled.", "These further numbers aren't settled. By HSE06's own states, at +1, 0, −2 and −3, (+1/0) lies 1.19 eV above the valence-band top, (0/−2) lies 1.30 eV above the valence-band top and (−2/−3) lies 1.50 eV above the valence-band top."]}, "run_times": {"this_property": ["Our DFT code, r²SCAN single point (12 atoms, 72 k-points): 6 s on 4 vCPUs (Intel Xeon Platinum 8375C).", "Our DFT code, HSE06 single point with band energies (12 atoms, 45 k-points, bands at 3 k-points): 20 s on 16 vCPUs (AMD EPYC).", "Our DFT code, r²SCAN single point with band energies (12 atoms, 192 k-points, bands at 4 k-points): 6 s on 4 vCPUs (AMD EPYC).", "Our DFT code, r²SCAN DFPT Γ-point phonons, permittivity and Born charges with their ground state (12 atoms, 72 k-points, further k-points of its own for the field's response): 12 s on 16 vCPUs (Intel Xeon).", "pydefect, finite-size charge corrections, 58 runs: 2 to 5 s each on 4 vCPUs, summing to 2.6 min.", "Its runs, timed or not, include those on the perfect crystal, and the semilocal search for the defect's structures."]}}